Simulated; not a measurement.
{"formula": "Ta2C", "space_group": "Pnma", "property": "Bader charges", "method": {"name": "r²SCAN, with Bader's analysis of the density", "program": "our DFT code", "known_error": "In our tests on over 100 crystals, our DFT code's and VASP's mean charges of an element differed by 0.01 e in the median, and by about 0.3 e at most, in perchlorates, where our DFT code's match a calculation with all the electrons."}, "notes": ["Sites are numbered by element in the order of the structure's list, and are given only where an element's atoms differ by 0.05 e or more.", "A Bader charge is not an oxidation state: in a salt it's usually smaller, and in an alloy it also counts how the atoms share the space.", "Our own script averages the atoms' charges, and gives any maximum of the density on a bond between two like atoms of a non-metal or metalloid to those atoms.", "Electrons between the atoms, as in an electride, count as an atom's unless the density has a maximum there.", "The values leave out spin–orbit coupling."], "values": {"mean_charges_e": {"Ta": 1.02, "C": -2.04}, "charges_of_unlike_sites_e": {"Ta1": 1.07, "Ta2": 0.97}, "mean_basin_volumes_Å3": {"Ta": 15.1, "C": 11.1}}, "structure": {"cell": {"a": 10.912, "b": 3.072, "c": 4.934}, "sites": [["Ta", "4c", 0.0456, 0.25, 0.2501], ["Ta", "4c", 0.2043, 0.25, 0.7357], ["C", "4c", 0.3772, 0.25, 0.4908]], "relaxed_in": "r²SCAN", "starting_structure": "a calculated one from the Alexandria database"}, "ground_state": {"method": "r²SCAN", "program": "our DFT code", "energy_above_hull_meV_per_atom": 10, "magnetic_order": "none"}, "notes_on_the_results": {"notes": ["The remaining notes are on the crystal's structure and ground state.", "The crystal lies 10 meV per atom above another structure of this formula, a measured one (COD 8101059) in space group P-3m1."]}, "run_times": {"this_property": ["Our DFT code, r²SCAN single point with Bader charges (12 atoms, 560 k-points): 24 s on 16 vCPUs (AMD EPYC)."]}}